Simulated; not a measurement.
{"formula": "Rb3Ta(O2)4", "space_group": "I-42m", "property": "Seebeck coefficient against doping and temperature", "of": {"carriers": "electrons"}, "method": {"name": "Boltzmann equation at a constant relaxation time, on r²SCAN's bands with spin–orbit coupling", "program": "The DFT code and BoltzTraP2 26.3.1", "known_error": "In our only tests with gaps over 1 eV in r²SCAN, on three oxides and TiCoSb, whose gaps reach 2.2 eV, it fell short of all 14 measured coefficients, typically by a third."}, "notes": ["BoltzTraP2 interpolated the bands from 67 k-points that symmetry leaves distinct, and misses further points near the edges by about 1 meV.", "Each mass is that of one parabolic band with as many electrons and the same conductivity or Seebeck coefficient.", "The values without an axis are for grains of all orientations side by side.", "While one sign of carrier conducts, the coefficient depends on how the relaxation time changes with energy, and not on its length. The second set of values has scattering in proportion to the density of states, which in doped crystals missed measurements by more, nearly always falling short, and sometimes had the wrong sign.", "The highest power factor is sought among the dopings of 10¹⁷ to 10²¹ per cm³ that give the coefficient the carriers' own sign, and leave the Fermi level within 0.5 eV of the gap.", "Doping only moves the Fermi level in the static crystal's bands, which is crude at 10²¹ per cm³. Phonon drag and polarons are left out, and whether the crystal can be so doped or so heated isn't calculated.", "The remaining notes are on the crystal's structure and ground state.", "In a wide-gap oxide of Ti, V, Nb, Ta, Mo or W, the gap in r²SCAN is typically 0 to 15% below the measured edge of absorption, by our tests."], "structure": {"cell": {"a": 7.096, "c": 7.977}, "sites": [["Rb", "2a", 0, 0, 0], ["Rb", "4d", 0, 0.5, 0.25], ["Ta", "2b", 0, 0, 0.5], ["O", "8i", 0.135, 0.135, 0.3153], ["O", "8i", 0.2045, 0.2045, 0.4809]], "relaxed_in": "r²SCAN", "starting_structure": "a calculated one from the Materials Project"}, "values": {"net_doping_per_cm3": [1e+18, 1e+19, 1e+20, 1e+21], "seebeck_coefficient_microvolt_per_K": {"300 K": [-612, -414, -224, -78], "600 K": [-709, -511, -315, -137], "900 K": [-761, -563, -366, -176]}, "seebeck_coefficient_with_scattering_by_density_of_states_microvolt_per_K": {"300 K": [-549, -352, -165, -19], "600 K": [-640, -442, -246, -69], "900 K": [-697, -498, -301, -114]}, "seebeck_coefficient_by_axis_microvolt_per_K": {"a": {"300 K": [-604, -406, -215, -65], "600 K": [-698, -500, -304, -129], "900 K": [-757, -559, -362, -176]}, "c": {"300 K": [-617, -420, -230, -85], "600 K": [-715, -517, -321, -141], "900 K": [-763, -565, -368, -176]}}, "conductivity_over_relaxation_time_1e18_per_ohm_m_s": {"300 K": [0.019, 0.19, 1.8, 14], "600 K": [0.014, 0.14, 1.4, 11], "900 K": [0.01, 0.1, 1.0, 8.6]}, "conductivity_over_relaxation_time_by_axis_1e18_per_ohm_m_s": {"a": {"300 K": [0.011, 0.11, 1.0, 7.3], "600 K": [0.0075, 0.075, 0.73, 5.5], "900 K": [0.0053, 0.053, 0.52, 4.3]}, "c": {"300 K": [0.034, 0.34, 3.4, 28], "600 K": [0.027, 0.27, 2.6, 22], "900 K": [0.02, 0.2, 2.0, 17]}}, "fermi_level_above_the_conduction_band_bottom_eV": {"300 K": [-0.12, -0.06, 0.01, 0.12], "600 K": [-0.31, -0.19, -0.06, 0.08], "900 K": [-0.52, -0.34, -0.16, 0.04]}, "conductivity_mass_in_electron_masses": {"300 K": [1.5, 1.5, 1.6, 2.0], "600 K": [2.0, 2.0, 2.1, 2.5], "900 K": [2.7, 2.8, 2.8, 3.3]}, "seebeck_mass_in_electron_masses": {"300 K": [2.5, 2.5, 2.5, 2.7], "600 K": [2.7, 2.7, 2.7, 2.7], "900 K": [2.6, 2.6, 2.6, 2.6]}, "highest_power_factor_over_relaxation_time_1e10_W_per_m_K2_s": {"300 K": 11, "600 K": 22, "900 K": 27}, "doping_at_that_power_factor_per_cm3": {"300 K": 3e+20, "600 K": 6e+20, "900 K": 9e+20}, "seebeck_coefficient_at_that_power_factor_microvolt_per_K": {"300 K": -141, "600 K": -169, "900 K": -182}, "gap_of_these_bands_eV": 3.92}, "ground_state": {"method": "r²SCAN", "program": "dft", "energy_above_hull_meV_per_atom": 96, "magnetic_order": "none"}, "notes_on_the_results": {"notes": ["The bands have a gap of 3.92 eV, against a gap of 3.93 eV without spin–orbit coupling.", "Within 0.3 eV of their bottom, the conduction bands have minima at a point near k = (0, 0, 0.67) (2 valleys) and at a point near k = (0.04, 0.04, 0.89) (2 valleys, 0.21 eV higher). Here k is in the reciprocal axes of the conventional cell. Valleys with a barrier of under 15 meV between them count as one."]}, "run_times": {"this_property": ["r²SCAN+SOC single point with band energies, 3 runs (12 atoms, 75 k-points): from 12 s (bands at 5 k-points) to 40 s (bands at 75 k-points) on 16 vCPUs (Intel Xeon), summing to 68 s.", "BoltzTraP2, band interpolation and Boltzmann transport (12 atoms, 18 bands, 67 irreducible k-points): 9 s on 4 vCPUs (AMD EPYC).", "BoltzTraP2, band interpolation and search for valleys (12 atoms, 18 bands, 67 irreducible k-points): 4 s on 4 vCPUs (AMD EPYC).", "Together these used 19 vCPU-minutes."]}}